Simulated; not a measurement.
{"material": "amorphous Nb₀.₆Hf₀.₄O₁.₉₇N₀.₂₂ on GaN", "family": "amorphous insulators on GaN and silicon carbide", "design": {"channel": "GaN", "host": "Nb", "guest": "Hf", "share": 0.4, "nitrogen": 0.1}, "what": "band alignment of amorphous Nb₀.₆Hf₀.₄O₁.₉₇N₀.₂₂ on GaN(0001)", "method": "The line-up is the mean of 10 stacks in r²SCAN, and the insulator's edges are the median of 6 vibrating cells in dielectric-dependent PBE0. All were quenched with the learned potential PET-MAD. The channel's edges are HSE06's, with spin–orbit coupling. The code is our DFT code, but for the channel's lattice and spin–orbit shift and the permittivity, which are VASP's. The interfaces are abrupt, with no interlayer. A stack has a gap if r²SCAN gives it over 0.3 eV at its one k-point. The others are averaged in, and the barriers are unsound if they are the majority. The optical permittivity is from r²SCAN in VASP.", "check_against_measurements": {"summary": "Barriers for holes were compared with 18 photoemission values from three groups, mostly of simple oxides on GaN. A change of insulator within one group's values was 0.63 eV off, against 1.03 eV for predicting no change, but among the metal oxides alone it was hardly better than predicting no change. Barriers for electrons failed the same check (1.6 eV off, no better than no change), and oxynitrides, the interface's own dipole and the other properties are unchecked.", "properties": {"barrier for holes": {"bar": "missed, with an error in a change of 0.63 eV, where 0.5 was allowed and predicting no change gives 1.03", "least_change_taken_as_resolved": "0.65 eV"}}, "failed": {"barrier for electrons": "an error in a change of 1.63 eV, against a bar of 0.50 and 1.60 for predicting no change"}}, "known_limit": "Against 12 measured cases on GaN and SiC, ten of this method's conduction edges were within about 0.8 eV, as often high as low. MgO's was about 3 eV too low, and that of an oxide of Al and Ti 1.5 eV too high. So a change in the barrier for electrons between insulators was no better than predicting none.", "caveats": ["By our own rule, a cell is partly crystallised if its cations' strongest Bragg peak is over half a perfect crystal's. Glassy ones have 0.15 to 0.4 of it, and some lie between.", "The hybrid's gaps of these glasses can miss those of real films by about 2 eV either way. Silica's is 9.9 eV against a measured 8.9 (Afanas'ev and Stesmans, 2000), and MgO's barriers on GaN are 2.3 eV for holes and 0.1 for electrons, against a measured 1.2 and 2.8 (Supardan and colleagues, 2019)."], "percent_of_stacks_with_a_gap": 100.0, "channel_gap_ev": 3.154, "values": {"electron_barrier_ev": 0.598, "hole_barrier_ev": 0.557, "insulator_gap_ev": 4.309}, "standard_errors_of_sampling": {"electron_barrier_ev": 0.132, "hole_barrier_ev": 0.088, "insulator_gap_ev": 0.124}, "partly_crystallised_but_counted_with_the_rest": {"stacks": "1 of 10", "cells_of_the_glass": "0 of 6"}, "definitions": "The barrier for holes is the channel's valence edge less the insulator's, and that for electrons is the insulator's conduction edge less the channel's. By our own rule, the glass's valence edge passes over one filled level for every 20 anions, which in oxides usually puts it 0.2 to 0.7 eV under the highest, and with nitrogen can put it further. Its conduction edge passes over up to as many empty levels that are spread over fewer than ten atoms.", "run_times": ["r²SCAN and HSE06 on the channel's crystal in our DFT code (4 atoms): 11 s on 16 vCPUs (Intel Xeon).", "melt, quench and vibrations of the glass with PET-MAD, 6 runs (102 atoms): 1,365 to 2,168 s each on 4 vCPUs (AMD EPYC, Intel Xeon).", "r²SCAN relaxation of the glass in our DFT code, 6 runs (102 atoms): 364 to 1,121 s each on 16 vCPUs (AMD EPYC, Intel Xeon).", "levels of the glass in our DFT code, once with HSE06 and twice with dielectric-dependent PBE0, 6 runs (102 atoms): 673 to 873 s each on 16 vCPUs (Intel Xeon).", "melt and quench of the insulator on the channel with PET-MAD, 10 runs (282 atoms): 550 to 1,756 s each on 16 vCPUs (AMD EPYC, Intel Xeon).", "r²SCAN relaxation of the stack in our DFT code, 10 runs (372 atoms): 500 to 2,485 s each on 16 vCPUs (AMD EPYC, Intel Xeon)."]}